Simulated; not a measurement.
{"formula": "Pd3CuGa2", "space_group": "Ibam", "property": "electric field gradients and quadrupole couplings", "method": {"name": "r²SCAN", "program": "our DFT code", "known_error": "In our tests on 74 crystals, 83 quadrupole couplings of various elements lay typically 10% from the measured ones, and within 25% four times in five, though small ones can be far off."}, "notes": ["The gradients are for atoms at rest. Vzz is the tensor's principal value of largest size. A coupling is the size of eQVzz/h, for the isotope's tabulated quadrupole moment Q (Stone, IAEA, INDC(NDS)-0833, 2021). A site's number counts its element's sites in the structure's order."], "caution": "Some of these results are doubtful; see the notes after them.", "values": {"sites": {"Pd1": {"Vzz_1e21_V_per_m2": -6.56, "asymmetry": 0.6, "isotope": "105Pd", "quadrupole_coupling_size_MHz": 105, "highest_NQR_line_MHz": 29.6}, "Pd2": {"Vzz_1e21_V_per_m2": -4.8, "asymmetry": 0.12, "isotope": "105Pd", "quadrupole_coupling_size_MHz": 76.6, "highest_NQR_line_MHz": 22.9}, "Cu": {"Vzz_1e21_V_per_m2": -3.11, "asymmetry": 0.19, "Vzz_axis": "along a (towards a neighbouring Pd)", "isotope": "63Cu", "quadrupole_coupling_size_MHz": 16.5, "highest_NQR_line_MHz": 8.32}, "Ga": {"Vzz_1e21_V_per_m2": -5.15, "asymmetry": 0.08, "isotope": "69Ga", "quadrupole_coupling_size_MHz": 21.3, "highest_NQR_line_MHz": 10.7}}}, "structure": {"cell": {"a": 5.117, "b": 13.157, "c": 5.198}, "sites": [["Pd", "4a", 0, 0, 0.25], ["Pd", "8j", 0.2233, 0.3229, 0], ["Cu", "4b", 0.5, 0, 0.25], ["Ga", "8j", 0.2358, 0.1349, 0]], "relaxed_in": "r²SCAN", "starting_structure": "a calculated one from the Alexandria database"}, "ground_state": {"method": "r²SCAN", "program": "our DFT code", "energy_above_hull_meV_per_atom": 49, "magnetic_order": "none"}, "notes_on_the_results": {"notes": ["By Löwdin's projections, Cu's d orbitals hold 9.75 electrons, and dxy + dx²−y² − (dxz + dyz)/2 − dz² is 0.00, with z along the axis of Vzz. These counts move charge from anions to cations, so they compare only between sites with like neighbours, and to about 0.03 electron. A positive imbalance makes Vzz more positive, but uneven p orbitals, which aren't counted, often outweigh it.", "The gradient at Pd1 and Pd2 is what is left of large parts that cancel. In our repeats of gradients over 0.3 × 10²¹ V/m² that passed our other checks, our DFT code's and VASP's sizes differed by over a quarter at 3 of 36 sites of Pd and 12 of 55 of Pt.", "At Pd1, Pd2 and Ga, a coarser mesh of k-points may change the gradient by up to a quarter, or by 0.04 × 10²¹ V/m² where it is small."]}, "run_times": {"this_property": ["Our DFT code, r²SCAN single point with electric field gradients (12 atoms, 1,125 k-points): 14 s on 16 vCPUs (AMD EPYC).", "Our DFT code, r²SCAN single point with electric field gradients (12 atoms, 480 k-points): 24 s on 4 vCPUs (AMD EPYC).", "Our DFT code, r²SCAN single point (12 atoms, 480 k-points): 32 s on 4 vCPUs (AMD EPYC).", "Together these used 7.5 vCPU-minutes."]}}